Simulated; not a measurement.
{"formula": "Ag2CuGaS4", "space_group": "I-4", "property": "magnetic moments under pressure", "method": {"name": "r²SCAN, from cells of slightly less and more volume with the shape and atoms relaxed, at 0 K", "program": "dft", "known_error": "In our tests of r²SCAN on three strongly magnetic metals, the net moment's fall with pressure was within 12% of the measured one in two of them, but three times too small in YFe₂, and in 29 crystals whose d ln m/d ln V was 1 or more, another meta-GGA found no magnetic order in half, and typically differed by a factor of two in the rest."}, "caution": "The crystal's structure or ground state is in some doubt; see the notes after the results.", "values": {"log_moment_slope_with_log_volume": 10.3, "hydrostatic_bulk_modulus_GPa": 72.2}, "structure": {"cell": {"a": 5.596, "c": 10.53}, "sites": [["Ag", "2a", 0, 0, 0], ["Ag", "2c", 0, 0.5, 0.25], ["Cu", "2b", 0, 0, 0.5], ["Ga", "2d", 0, 0.5, 0.75], ["S", "8g", 0.2158, 0.248, 0.624]], "relaxed_in": "r²SCAN", "starting_structure": "a calculated one from the Alexandria database"}, "ground_state": {"method": "r²SCAN", "program": "dft", "energy_above_hull_meV_per_atom": 71, "magnetic_order": "ferromagnetic", "kind_of_order_is_decided_in_this_method": false}, "notes_on_the_results": {"notes": ["With 2% less and more volume (steps of 0.02 in ln V), and the shape and atoms relaxed, in the same magnetic order, the pressure changes by +1.51 and −1.38 GPa, which is a bulk modulus of 72.2 GPa. Each 1% of volume changes a by 0.24% and c by 0.52%.", "The integral of the spin density's size, which is 0.06 μB per atom, changes by −23.99% when squeezed and by +17.12% when stretched, so d ln m/d ln V is 10.28. The net moment changes by −0.109 and +0.077 μB per formula unit.", "The remaining notes are on the crystal's structure and ground state.", "The magnetic order is undecided, since the lowest states are too close to rank with confidence. DFT often gives a metal weak moments that the real one lacks, so this one's may not be real."]}, "run_times": {"this_property": ["r²SCAN relaxation in a fixed cell, 7 runs (8 atoms, 600 k-points, spin-polarised): from 32 s (2 steps) to 86 s (3 steps) on 16 vCPUs (Intel Xeon), summing to 6.0 min."]}}